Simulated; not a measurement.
{"formula": "MgS", "space_group": "P6_3mc", "property": "elastic stiffness", "method": {"name": "r²SCAN, from the stresses under strains of about 1% with the atoms relaxed, at 0 K", "program": "dft", "known_error": "In our tests of r²SCAN on semiconductors and insulators without moments, the bulk modulus was typically 6% from the measured one (167 crystals), and the shear modulus 4%, mostly too high (57)."}, "notes": ["The constants are the independent ones, in Voigt's notation, with x along a and y in the plane of a and b.", "The first three moduli are a polycrystal's, as Hill's means of Reuss's and Voigt's bounds, and they give the sound speeds and the Debye temperature. The hydrostatic bulk modulus is a single crystal's, in the limit of zero pressure. The minimum conductivity is Cahill's estimate of what vibrations alone would carry in the same solid fully disordered, at high temperature, and isn't the crystal's.", "An elastically stable crystal can still have unstable vibrations.", "The remaining notes are on the crystal's structure and ground state.", "The gap in r²SCAN is typically 20 to 30% too narrow, by our tests."], "structure": {"cell": {"a": 4.015, "c": 13.002}, "sites": [["Mg", "2a", 0, 0, 0], ["Mg", "2b", "1/3", "2/3", 0.2491], ["S", "2a", 0, 0, 0.311], ["S", "2b", "1/3", "2/3", 0.0607]], "relaxed_in": "r²SCAN", "starting_structure": "a calculated one from the Alexandria database"}, "values": {"bulk_modulus_GPa": 59.8, "shear_modulus_GPa": 21.2, "young_modulus_GPa": 56.8, "poisson_ratio": 0.34, "elastically_stable": true, "elastic_constants_GPa": {"C11": 90.6, "C12": 49.9, "C13": 40.4, "C33": 95.8, "C44": 19.0}, "density_g_per_cm3": 2.06, "hydrostatic_bulk_modulus_GPa": 59.8, "bulk_modulus_bounds_GPa": [59.8, 59.8], "shear_modulus_bounds_GPa": [20.9, 21.4], "universal_anisotropy_index": 0.12, "bulk_over_shear_modulus": 2.83, "young_moduli_along_x_y_z_GPa": [58.9, 58.9, 72.6], "linear_compressibilities_along_x_y_z_per_TPa": [5.43, 5.43, 5.86], "longitudinal_sound_speed_km_per_s": 6.53, "transverse_sound_speed_km_per_s": 3.2, "mean_sound_speed_km_per_s": 3.6, "debye_temperature_K": 378, "minimum_lattice_thermal_conductivity_W_per_m_K": 0.9}, "measured": ["Measured on MgS (Fm-3m): bulk modulus 78.9 GPa (powder, high-pressure equation of state).", "Measured on MgS (Fm-3m): bulk modulus 78.9 GPa.", "Measured on MgS (cubic, Fm-3m): density 2.68 g/cm³ (theoretical density).", "Measured on MgS (cubic, Fm-3m): density 2.68 g/cm³ (298 K)."], "ground_state": {"method": "r²SCAN", "program": "dft", "energy_above_hull_meV_per_atom": 27, "magnetic_order": "none"}, "notes_on_the_results": {"notes": ["The remaining notes are on the crystal's structure and ground state.", "The crystal lies 27 meV per atom above another structure of this formula, a measured one (COD 9008672) in space group Fm-3m."]}, "run_times": {"this_property": ["r²SCAN relaxation in a fixed cell for the elastic constants, 3 runs (8 atoms, 147 k-points): from 10 s (2 steps) to 14 s (4 steps) on 4 vCPUs, summing to 37 s.", "r²SCAN relaxation in a fixed cell for the elastic constants, 2 runs (8 atoms, 147 k-points, 3 steps): 8 to 10 s each on 16 vCPUs.", "Together these used 7.3 vCPU-minutes."]}}